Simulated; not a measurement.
{"formula": "BiPO4", "space_group": "Pmn2_1", "property": "effective masses", "method": {"name": "r²SCAN without spin–orbit coupling or phonons, as the bare bands' conductivity masses, averaged over each edge's carriers at 300 K", "program": "The DFT code and BoltzTraP2 26.3.1", "known_error": "Without spin–orbit coupling, masses in compounds of Tl, Pb, Bi, Po or At can be far off, and in our tests on two lead chalcogenides were about four times the measured ones or more."}, "notes": ["A carrier's mass is the harmonic mean over directions.", "The distance to the next band is the least at one k-point, among the states within 0.1 eV of the edge.", "Spin–orbit coupling on its heavy atoms can change the masses markedly.", "Coordinates of k are in the reciprocal axes of the conventional cell.", "The remaining notes are on the crystal's structure and ground state.", "With spin–orbit coupling a gap in r²SCAN is usually too narrow, so it needn't be nearer the real one than the gap without."], "caution": "The crystal's structure or ground state is in some doubt; see the notes after the results.", "values": {"electron_mass_mₑ": 0.83, "electron_masses_by_direction_mₑ": {"along b": 0.54, "along c": 0.64, "along a": 4.6}, "electron_density_of_states_mass_mₑ": 1.1, "effective_density_of_conduction_states_at_300_K_per_cm3": 3e+19, "conduction_bottom_at": "zone-boundary point k = (0, 0.5, 0)", "distance_to_the_next_conduction_band_eV": 0.51, "hole_mass_mₑ": 0.82, "hole_masses_by_direction_mₑ": {"along b": 0.64, "along a": 0.83, "along c": 1.1}, "hole_density_of_states_mass_mₑ": 1.6, "effective_density_of_valence_states_at_300_K_per_cm3": 5e+19, "valence_top_at": "near k = (0.42, 0.5, 0)", "distance_to_the_next_valence_band_eV": 0.0}, "structure": {"cell": {"a": 6.983, "b": 4.845, "c": 4.781}, "sites": [["Bi", "2a", 0, 0.1279, 0], ["P", "2a", 0, 0.6797, 0.4664], ["O", "2a", 0, 0.3699, 0.4136], ["O", "2a", 0, 0.7101, 0.7863], ["O", "4b", 0.1726, 0.8317, 0.3285]], "relaxed_in": "r²SCAN", "starting_structure": "a calculated one from the Alexandria database"}, "ground_state": {"method": "r²SCAN", "program": "dft", "energy_above_hull_meV_per_atom": 29, "magnetic_order": "none"}, "notes_on_the_results": {"notes": ["The remaining notes are on the crystal's structure and ground state.", "The crystal lies 29 meV per atom above another structure of this formula, one from the Materials Project in space group P2_1/c.", "Without spin–orbit coupling, a wide gap in r²SCAN of an oxide of Bi is typically within about 10% of the measured edge of absorption."]}, "run_times": {"this_property": ["r²SCAN single point with band energies, 2 runs (12 atoms, 72 k-points): 7 s (bands at 1 k-point) and 23 s (bands at 66 k-points) on 4 vCPUs (Intel Xeon).", "r²SCAN single point with band energies, 5 runs (12 atoms, 72 k-points): from 9 s (bands at 250 k-points) to 13 s (bands at 320 k-points) on 16 vCPUs, summing to 55 s.", "BoltzTraP2, band interpolation and Boltzmann transport (12 atoms, 4 bands, 807 irreducible k-points): 38 s on 4 vCPUs (AMD EPYC).", "Together these used 19 vCPU-minutes."]}}